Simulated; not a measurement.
{"formula": "C4H5LiO6", "space_group": "P2_1", "property": "second-order optical susceptibility", "method": {"name": "r²SCAN perturbation theory to third order, for the electrons at low frequency with the ions held, on the structure from r²SCAN+rVV10", "program": "The DFT code, with our own scripts for the figures over directions", "known_error": "In our tests on 17 crystals with gaps over 1.5 eV in r²SCAN, a main entry was typically 15% from the one measured with infrared light and at worst 3 times it, in NaNO₂, and small entries were far rougher."}, "notes": ["The response has local fields but no excitons, and keeps r²SCAN's own gap, which is about 5.0 eV on its k-mesh, though a mesh can miss the band edges.", "d is half of χ⁽²⁾, in Voigt's notation with x along a, y along b and z normal to both. Symmetry, and Kleinman's at low frequency, gives the entries that aren't listed, and all change sign in the inverted crystal.", "A powder's d is Kurtz and Perry's root mean square over orientations, which ignores phase matching. The largest d is a size, without its sign.", "Miller's ratio is the powder's d over the cube of the mean linear susceptibility.", "The groups that contain hydrogen are held in one orientation here. In a real crystal such groups often turn or are disordered, which can average their share of the effect away.", "The remaining notes are on the crystal's structure and ground state.", "The gap in r²SCAN+rVV10 is typically 20 to 30% too narrow, by our tests."], "structure": {"cell": {"a": 5.027, "b": 8.22, "c": 7.407, "beta": 107.7}, "sites": [["Li", "2a", 0.0507, 0, 0.1601], ["H", "2a", 0.0974, 0.2969, 0.1384], ["H", "2a", 0.1414, 0.1765, 0.8701], ["H", "2a", 0.339, 0.7375, 0.6961], ["H", "2a", 0.3904, 0.3762, 0.6383], ["H", "2a", 0.4231, 0.031, 0.7412], ["C", "2a", 0.0151, 0.3651, 0.4764], ["C", "2a", 0.1737, 0.8143, 0.7177], ["C", "2a", 0.3021, 0.9704, 0.8224], ["C", "2a", 0.4992, 0.9221, 0.0161], ["O", "2a", 0.037, 0.7264, 0.8263], ["O", "2a", 0.0756, 0.065, 0.8373], ["O", "2a", 0.0852, 0.9346, 0.414], ["O", "2a", 0.2705, 0.3585, 0.9807], ["O", "2a", 0.2801, 0.3319, 0.5095], ["O", "2a", 0.4227, 0.9458, 0.1601]], "relaxed_in": "r²SCAN+rVV10", "starting_structure": "a measured one from the Crystallography Open Database"}, "values": {"powder_d_pm_per_V": 0.32, "largest_d_with_pump_and_harmonic_polarised_alike_pm_per_V": 0.57, "light_polarised_for_that_d": "at θ = 41° from z and φ = 113° from x", "d_pm_per_V": {"d23": 0.41, "d14": -0.19, "d22": 0.11, "d16": -0.08}, "refractive_indices_for_light_polarised": {"along b": 1.47, "at θ = 80° from z and φ = 180° from x": 1.546, "at θ = 10° from z and φ = 0° from x": 1.579}, "miller_ratio_pm_per_V": 0.13}, "ground_state": {"method": "r²SCAN+rVV10", "program": "dft", "energy_above_hull_meV_per_atom": 132, "magnetic_order": "none"}, "run_times": {"this_property": ["r²SCAN DFPT Raman tensors and χ⁽²⁾ with their ground state (32 atoms, 18 k-points, 36-point k-mesh for the density and further k-points of its own for the field's response): 65 s on 16 vCPUs (AMD EPYC)."]}}